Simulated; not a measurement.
{"formula": "AgCrHfS4", "space_group": "P2", "property": "orbital make-up of the electronic states", "method": {"name": "r²SCAN, with Löwdin's projections of the states", "program": "our DFT code", "known_error": "In our tests on 61 crystals, our DFT code and VASP agreed within 0.05 eV on a centre and 1 point on a share nine times in ten, but another choice of orbitals often changes a share by 10 to 60% of itself, and typically moves a centre by 0.1 eV, or by 0.3 for an early metal's d and 0.7 for a metal's p."}, "notes": ["Our DFT code projects the states on free atoms' orbitals, made orthogonal by Löwdin's method, and our own script averages over energy, so counts and shares are approximate.", "A shell's centre is the mean energy of the middle 80% of its filled states, over all its element's atoms, and its marks are the means around their 10% and 90% points. Its count includes its share of the bonds, so a formally empty shell has one too.", "The shares of the highest filled and the lowest empty state are means over any states that are degenerate with them. Those within 0.3 eV can differ, since a flatter band nearby can outweigh that state.", "The rest of the states lies in shells that aren't named, such as most elements' outer s, or in no orbital, as between the atoms. Most metals' empty p shells aren't projected on, so their neighbours' counts and shares take in part of that weight.", "These states are calculated without spin–orbit coupling, which would split Hf 5d.", "The remaining notes are on the crystal's structure and ground state.", "r²SCAN can choose the wrong magnetic order, or give one to a crystal that really has none."], "caution": "The crystal's structure or ground state is in some doubt; see the notes after the results.", "structure": {"cell": {"a": 6.168, "b": 7.142, "c": 6.552, "beta": 95.53}, "sites": [["Ag", "1a", 0, 0, 0], ["Ag", "1a", 0, 0.4364, 0], ["Cr", "1b", 0, 0.4087, 0.5], ["Cr", "1d", 0.5, 0.1538, 0.5], ["Hf", "1b", 0, -0.0827, 0.5], ["Hf", "1d", 0.5, 0.6451, 0.5], ["S", "2e", 0.1822, 0.6523, 0.7201], ["S", "2e", 0.1973, 0.1702, 0.7116], ["S", "2e", 0.3054, 0.3935, 0.2919], ["S", "2e", 0.3196, -0.0881, 0.282]], "relaxed_in": "r²SCAN", "starting_structure": "a calculated one from the Materials Project"}, "values": {"filled_shells": {"Ag 4d": {"electrons_per_atom": 9.8, "centre_eV": -3.35, "lower_mark_eV": -4.6, "upper_mark_eV": -1.7}, "Cr 3d": {"electrons_per_atom": 4.7, "centre_eV": -2.24, "lower_mark_eV": -5.3, "upper_mark_eV": -0.8}, "Hf 5d": {"electrons_per_atom": 2.6, "centre_eV": null, "lower_mark_eV": null, "upper_mark_eV": -1.6}, "S 3p": {"electrons_per_atom": 4.7, "centre_eV": -2.98, "lower_mark_eV": -5.0, "upper_mark_eV": -0.9}}, "shares_within_0.3_eV_of_the_valence_band_top_percent": {"S 3p": 69, "Ag 4d": 15, "Cr 3d": 10, "Hf 5d": 2, "the rest": 4}, "shares_within_0.3_eV_of_the_conduction_band_bottom_percent": {"Cr 3d": 38, "Hf 5d": 31, "S 3p": 16, "Ag 4d": 1, "the rest": 14}, "shares_of_the_highest_filled_state_percent": {"S 3p": 70, "Ag 4d": 23, "Cr 3d": 2, "Hf 5d": 1, "the rest": 4}, "shares_of_the_lowest_empty_state_percent": {"Cr 3d": 45, "Hf 5d": 21, "S 3p": 12, "Ag 4d": 1, "the rest": 21}}, "ground_state": {"method": "r²SCAN", "program": "our DFT code", "energy_above_hull_meV_per_atom": 24, "magnetic_order": "antiferromagnetic"}, "notes_on_the_results": {"notes": ["Part of Hf 5d lies far down, among the s bands, which pull its lower mark down to −12.2 eV, and can pull its centre too, which comes out at −4.30 eV, so neither is given as a value.", "Energies are from the valence-band top, and states are counted down to −12 eV, or −17 for Cr 3d, Hf 5d and S 3p. A shell may have gaps between its marks, so its centre is a mean and needn't be a level. Weight in a distant band can pull a mark far out, and the centre too.", "The remaining notes are on the crystal's structure and ground state.", "The crystal's relaxation moved far from the starting structure.", "Another structure of this formula, one from the Materials Project in space group Imma, lies 21 meV per atom below the crystal.", "Without a U, the gap in r²SCAN of a compound with moments on an open d shell can be several times too narrow."]}, "run_times": {"this_property": ["Our DFT code, r²SCAN single point with density of states (28 atoms, 48 k-points, 324-point k-mesh for the density of states, spin-polarised): 4.9 min on 16 vCPUs (AMD EPYC)."]}}